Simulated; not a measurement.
{"formula": "Na7Al3O8", "space_group": "P-1", "property": "Seebeck coefficient against doping and temperature", "of": {"carriers": "holes"}, "method": {"name": "Boltzmann equation at a constant relaxation time, on r²SCAN's bands with spin–orbit coupling", "program": "The DFT code and BoltzTraP2 26.3.1", "known_error": "In our only tests with gaps over 1 eV in r²SCAN, on three oxides and TiCoSb, whose gaps reach 2.2 eV, it fell short of all 14 measured coefficients, typically by a third. Our checks add no k-points between the lines that a note describes, so a value can occasionally be off by several times what they show, above all where many bands cross near an edge, as in a supercell."}, "notes": ["Each mass is that of one parabolic band with as many holes and the same conductivity or Seebeck coefficient.", "The values without an axis are for grains of all orientations side by side. In so low a symmetry the axes are the conductivity's principal ones, which are found anew at each doping and temperature.", "While one sign of carrier conducts, the coefficient depends on how the relaxation time changes with energy, and not on its length. The second set of values has scattering in proportion to the density of states, which in doped crystals missed measurements by more, nearly always falling short, and sometimes had the wrong sign.", "Doping only moves the Fermi level in the static crystal's bands, which is crude at 10²¹ per cm³. Phonon drag and polarons are left out, and whether the crystal can be so doped or so heated isn't calculated.", "The remaining notes are on the crystal's structure and ground state.", "The gap in r²SCAN is typically 20 to 30% too narrow, by our tests."], "caution": "Some of these results are doubtful; see the notes after them.", "structure": {"cell": {"a": 5.837, "b": 7.928, "c": 11.265, "alpha": 69.42, "beta": 89.61, "gamma": 70.98}, "sites": [["Na", "2i", 0.0268, 0.209, 0.2285], ["Na", "2i", 0.0507, 0.1925, 0.7387], ["Na", "2i", 0.1264, 0.5879, 0.0564], ["Na", "2i", 0.16, 0.5978, 0.5498], ["Na", "2i", 0.2243, 0.0187, 0.0507], ["Na", "2i", 0.2436, 0.9898, 0.5561], ["Na", "2i", 0.3504, 0.4002, 0.8318], ["Al", "2i", 0.3337, 0.404, 0.3418], ["Al", "2i", 0.4324, 0.8004, 0.3633], ["Al", "2i", 0.4576, 0.8247, 0.8551], ["O", "2i", 0.0345, 0.4901, 0.2694], ["O", "2i", 0.14, 0.9072, 0.3947], ["O", "2i", 0.1774, 0.8671, 0.9179], ["O", "2i", 0.279, 0.3011, 0.0353], ["O", "2i", 0.3433, 0.2652, 0.5063], ["O", "2i", 0.4321, 0.5939, 0.3374], ["O", "2i", 0.4496, 0.7181, 0.7389], ["O", "2i", 0.477, 0.0596, 0.7749]], "relaxed_in": "r²SCAN", "starting_structure": "a measured one from the Crystallography Open Database"}, "values": {"net_doping_per_cm3": [1e+18, 1e+19, 1e+20, 1e+21], "seebeck_coefficient_microvolt_per_K": {"300 K": [760, 561, 362, 161], "600 K": [802, 604, 405, 205], "900 K": [844, 646, 448, 251]}, "seebeck_coefficient_with_scattering_by_density_of_states_microvolt_per_K": {"300 K": [758, 560, 361, 165], "600 K": [815, 617, 418, 220], "900 K": [854, 655, 457, 260]}, "seebeck_coefficient_by_axis_microvolt_per_K": {"best conducting": {"300 K": [759, 560, 362, 160], "600 K": [800, 601, 402, 202], "900 K": [836, 637, 439, 241]}, "second": {"300 K": [762, 564, 370, 180], "600 K": [818, 620, 421, 221], "900 K": [867, 669, 471, 275]}, "third": {"300 K": [762, 563, 360, 143], "600 K": [802, 603, 405, 209], "900 K": [874, 675, 477, 286]}}, "conductivity_over_relaxation_time_1e18_per_ohm_m_s": {"300 K": [0.0012, 0.012, 0.11, 0.99], "600 K": [0.00067, 0.0066, 0.066, 0.6], "900 K": [0.00051, 0.0051, 0.05, 0.47]}, "conductivity_over_relaxation_time_by_axis_1e18_per_ohm_m_s": {"best conducting": {"300 K": [0.0027, 0.027, 0.27, 2.3], "600 K": [0.0015, 0.015, 0.15, 1.4], "900 K": [0.0011, 0.011, 0.11, 1.1]}, "second": {"300 K": [0.00041, 0.0041, 0.041, 0.37], "600 K": [0.00027, 0.0027, 0.026, 0.25], "900 K": [0.00022, 0.0022, 0.022, 0.21]}, "third": {"300 K": [0.00038, 0.0038, 0.037, 0.3], "600 K": [0.0002, 0.002, 0.02, 0.18], "900 K": [0.00016, 0.0016, 0.016, 0.15]}}, "fermi_level_below_the_valence_band_top_eV": {"300 K": [-0.19, -0.13, -0.07, -0.01], "600 K": [-0.42, -0.3, -0.18, -0.06], "900 K": [-0.66, -0.48, -0.3, -0.12]}, "conductivity_mass_in_electron_masses": {"300 K": [24, 24, 25, 29], "600 K": [42, 42, 43, 47], "900 K": [56, 56, 56, 60]}, "seebeck_mass_in_electron_masses": {"300 K": [7.8, 7.8, 7.7, 6.8], "600 K": [5.5, 5.5, 5.4, 5.0], "900 K": [5.0, 5.0, 5.0, 4.9]}, "highest_power_factor_over_relaxation_time_1e10_W_per_m_K2_s": {"300 K": 2.7, "600 K": 2.5, "900 K": 3.0}, "doping_at_that_power_factor_per_cm3": {"300 K": 7e+20, "600 K": 1e+21, "900 K": 1e+21}, "seebeck_coefficient_at_that_power_factor_microvolt_per_K": {"300 K": 195, "600 K": 205, "900 K": 251}, "gap_of_these_bands_eV": 3.54}, "ground_state": {"method": "r²SCAN", "program": "dft", "energy_above_hull_meV_per_atom": 0, "magnetic_order": "none"}, "notes_on_the_results": {"notes": ["The holes are so heavy that they may hop rather than move in bands, which the calculation assumes.", "The bands have a gap of 3.54 eV, against a gap of 3.54 eV without spin–orbit coupling.", "Within 0.3 eV of their top, the valence bands have maxima at the zone-boundary point k = (0, 0.5, 0) (one valley), at the zone-boundary point k = (0, 0, 0.5) (one valley, 0.04 eV lower), at the zone-boundary point k = (0.5, 0, −0.5) (one valley, 0.17 eV lower) and at the zone-boundary point k = (0.5, 0, −0.5) (one valley, 0.26 eV lower). Here k is in the reciprocal axes of the conventional cell. Valleys with a barrier of under 15 meV between them count as one. Where two bands cross, the interpolation can make the crossing look like a valley.", "The sums count the calculated bands' states within 1.2 eV of the band edges, with BoltzTraP2's limit on the Fermi function's argument (fd._FD_XMAX) set to 60. For the second set, our script finds the mean squared velocity at each energy in bins of 0.005 meV, on up to eight randomly shifted k-meshes.", "BoltzTraP2 interpolated the bands from 1,090 k-points that symmetry leaves distinct, and misses further points near the edges by about 1 meV. The crystal's lattice planes lie up to 10.5 Å apart, so each k-point near a band edge was put on a line of 16 across the zone, at right angles to those planes. As a check, the sums were repeated with lines of half as many, and with a Fourier series that is smoother from one line to the next, each time with other random shifts. That changes the given tables of Seebeck coefficients and conductivities by 2% or less, with a coefficient's size taken as at least 86 μV/K and at most 500.", "The highest power factor is sought among the dopings of 10¹⁷ to 10²¹ per cm³ that give the coefficient the carriers' own sign, and leave the Fermi level within 0.5 eV of the gap. At 600 and 900 K it is still rising at one of those limits."]}, "run_times": {"this_property": ["r²SCAN+SOC single point with band energies, 3 runs (36 atoms, 24 k-points): from 57 s (bands at 53 k-points) to 2.3 min (bands at 103 k-points) on 16 vCPUs (Intel Xeon), summing to 4.8 min.", "r²SCAN+SOC single point with band energies, 6 runs (36 atoms, 24 k-points): from 1.8 min (bands at 155 k-points) to 3.8 min (bands at 154 k-points) on 16 vCPUs (Intel Xeon), summing to 16 min.", "BoltzTraP2, band interpolation and Boltzmann transport, 3 runs (36 atoms, 22 bands): from 44 s (546 irreducible k-points) to 61 s (1,090 irreducible k-points) on 4 vCPUs (AMD EPYC), summing to 2.7 min.", "BoltzTraP2, band interpolation and search for valleys (36 atoms, 22 bands, 171 irreducible k-points): 2 s on 4 vCPUs (AMD EPYC).", "Together these used 5.8 vCPU-hours."]}}